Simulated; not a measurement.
{"series": "Monolayers of α-In₂Se₃'s type, with S–X–S–X–Se from the bottom", "what_changes": "the element X", "about": "These values are gathered from the members' own records, and the series may have further members that aren't given here. A pair of members is compared in the methods that have both. The methods disagree on it if two put it in opposite orders, each by more than any stated margin, and it's otherwise too close to tell if one is within that margin. Signs are counted likewise. A percentage is null where the mean size is within the margin. Agreement between methods doesn't show that they're right.", "quantities": [{"quantity": "the size of the polarisation, in pC/m", "methods_and_checks": ["Plane-wave PAW DFT in VASP, for free-standing layers with static nuclei, each in its method's own structure. Any values in HSE06 or the RPA are instead single points on the r²SCAN+rVV10 structures. Each layer's type of structure is assumed, and it may never have been made in that form. The cell is hexagonal, with 5 atoms. In the polar form the planes are stacked as AbBcA from the bottom, so that the lower metal is fourfold and the upper one sixfold, and reversal swaps those. The polar shift is the middle anion's height over the metals' mean. A metal counts as sixfold if its second distance to that anion is under 1.38 times its first, unless both metals' are over 1.3 times and they have slid over 0.3 of the lattice constant from the stacking AbCaB. The barrier is the top of the path over the polar form, with that form's lattice held. Polarisations, energies and gaps weren't checked against measurements. r²SCAN+rVV10's polar displacements are 21% off those measured in bulk crystals."], "members": [{"member": "Al₂S₂Se (S–Al–S–Al–Se from the bottom)", "note": "Its two polarities differ, and r²SCAN+rVV10's barrier back is 158 meV. In LDA its energies are single points with 18×18 k-points, which is finer than in most cases.", "r²SCAN+rVV10": 19.27, "r²SCAN": 19.16, "PBEsol": 17.37, "LDA": 17.77, "HSE06": 19.39}, {"member": "Ga₂S₂Se (S–Ga–S–Ga–Se from the bottom)", "note": "Its two polarities differ, and r²SCAN+rVV10's barrier back is 53 meV.", "r²SCAN+rVV10": 11.45, "r²SCAN": 11.21, "PBEsol": 10.36, "LDA": 10.8, "HSE06": 11.99}, {"member": "In₂S₂Se (S–In–S–In–Se from the bottom)", "note": "In r²SCAN+rVV10, r²SCAN, PBEsol and LDA another form lies lower. In LDA its path has a deeper well, and so a climb that is greater than the barrier. Its two polarities differ, and r²SCAN+rVV10's barrier back is 38 meV. In PBEsol and LDA its energies are single points with 18×18 k-points, which is finer than in most cases.", "r²SCAN+rVV10": 12.64, "r²SCAN": 12.46, "PBEsol": 11.18, "LDA": 11.54, "HSE06": 12.99}], "agreement": {"margin": 0.1, "all methods": {"on_each_member's_sign": {"agree": 3, "disagree": 0}, "on_each_pair's_order": {"agree": 3, "disagree": 0}}, "r²SCAN against r²SCAN+rVV10": {"on_each_member's_sign": {"agree": 3, "disagree": 0}, "on_each_pair's_order": {"agree": 3, "disagree": 0}, "mean_difference": -0.177, "mean_absolute_difference_as_percent_of_the_mean_size": 1.2, "mean_absolute_difference_in_changes_between_members_as_percent_of_their_mean_size": 1.7}, "PBEsol against r²SCAN+rVV10": {"on_each_member's_sign": {"agree": 3, "disagree": 0}, "on_each_pair's_order": {"agree": 3, "disagree": 0}, "mean_difference": -1.48, "mean_absolute_difference_as_percent_of_the_mean_size": 10.3, "mean_absolute_difference_in_changes_between_members_as_percent_of_their_mean_size": 10.4}, "LDA against r²SCAN+rVV10": {"on_each_member's_sign": {"agree": 3, "disagree": 0}, "on_each_pair's_order": {"agree": 3, "disagree": 0}, "mean_difference": -1.08, "mean_absolute_difference_as_percent_of_the_mean_size": 7.5, "mean_absolute_difference_in_changes_between_members_as_percent_of_their_mean_size": 10.9}, "HSE06 against r²SCAN+rVV10": {"on_each_member's_sign": {"agree": 3, "disagree": 0}, "on_each_pair's_order": {"agree": 3, "disagree": 0}, "mean_difference": 0.337, "mean_absolute_difference_as_percent_of_the_mean_size": 2.3, "mean_absolute_difference_in_changes_between_members_as_percent_of_their_mean_size": 5.4}}}, {"quantity": "the barrier to uniform reversal with the lattice held, in meV per cell", "methods_and_checks": ["Plane-wave PAW DFT in VASP, for free-standing layers with static nuclei, each in its method's own structure. Any values in HSE06 or the RPA are instead single points on the r²SCAN+rVV10 structures. Each layer's type of structure is assumed, and it may never have been made in that form. The cell is hexagonal, with 5 atoms. In the polar form the planes are stacked as AbBcA from the bottom, so that the lower metal is fourfold and the upper one sixfold, and reversal swaps those. The polar shift is the middle anion's height over the metals' mean. A metal counts as sixfold if its second distance to that anion is under 1.38 times its first, unless both metals' are over 1.3 times and they have slid over 0.3 of the lattice constant from the stacking AbCaB. The barrier is the top of the path over the polar form, with that form's lattice held. Polarisations, energies and gaps weren't checked against measurements. r²SCAN+rVV10's polar displacements are 21% off those measured in bulk crystals."], "members": [{"member": "Al₂S₂Se (S–Al–S–Al–Se from the bottom)", "note": "Its two polarities differ, and r²SCAN+rVV10's barrier back is 158 meV. In LDA its energies are single points with 18×18 k-points, which is finer than in most cases.", "r²SCAN+rVV10": 217.13, "r²SCAN": 241.48, "PBEsol": 128.85, "LDA": 127.56, "HSE06": 208.68}, {"member": "Ga₂S₂Se (S–Ga–S–Ga–Se from the bottom)", "note": "Its two polarities differ, and r²SCAN+rVV10's barrier back is 53 meV.", "r²SCAN+rVV10": 82.91, "r²SCAN": 65.74, "PBEsol": 120.54, "LDA": 133.11, "HSE06": 65.3}, {"member": "In₂S₂Se (S–In–S–In–Se from the bottom)", "note": "In r²SCAN+rVV10, r²SCAN, PBEsol and LDA another form lies lower. In LDA its path has a deeper well, and so a climb that is greater than the barrier. Its two polarities differ, and r²SCAN+rVV10's barrier back is 38 meV. In PBEsol and LDA its energies are single points with 18×18 k-points, which is finer than in most cases.", "r²SCAN+rVV10": 36.99, "r²SCAN": 62.13, "PBEsol": 44.79, "LDA": 39.66, "HSE06": 87.15}], "agreement": {"margin": 0.5, "all methods": {"on_each_member's_sign": {"agree": 3, "disagree": 0}, "on_each_pair's_order": {"agree": 1, "disagree": 2}}, "r²SCAN against r²SCAN+rVV10": {"on_each_member's_sign": {"agree": 3, "disagree": 0}, "on_each_pair's_order": {"agree": 3, "disagree": 0}, "mean_difference": 10.8, "mean_absolute_difference_as_percent_of_the_mean_size": 19.8, "mean_absolute_difference_in_changes_between_members_as_percent_of_their_mean_size": 23.5}, "PBEsol against r²SCAN+rVV10": {"on_each_member's_sign": {"agree": 3, "disagree": 0}, "on_each_pair's_order": {"agree": 3, "disagree": 0}, "mean_difference": -14.3, "mean_absolute_difference_as_percent_of_the_mean_size": 39.7, "mean_absolute_difference_in_changes_between_members_as_percent_of_their_mean_size": 69.9}, "LDA against r²SCAN+rVV10": {"on_each_member's_sign": {"agree": 3, "disagree": 0}, "on_each_pair's_order": {"agree": 2, "disagree": 1}, "mean_difference": -12.2, "mean_absolute_difference_as_percent_of_the_mean_size": 42.3, "mean_absolute_difference_in_changes_between_members_as_percent_of_their_mean_size": 77.6}, "HSE06 against r²SCAN+rVV10": {"on_each_member's_sign": {"agree": 3, "disagree": 0}, "on_each_pair's_order": {"agree": 2, "disagree": 1}, "mean_difference": 8.03, "mean_absolute_difference_as_percent_of_the_mean_size": 22.6, "mean_absolute_difference_in_changes_between_members_as_percent_of_their_mean_size": 37.6}}}, {"quantity": "the energy with sixfold metals and the middle anion centred (AbCaB) over the polar form's, on that form's lattice, in meV per cell", "methods_and_checks": ["Plane-wave PAW DFT in VASP, for free-standing layers with static nuclei, each in its method's own structure. Any values in HSE06 or the RPA are instead single points on the r²SCAN+rVV10 structures. Each layer's type of structure is assumed, and it may never have been made in that form. The cell is hexagonal, with 5 atoms. In the polar form the planes are stacked as AbBcA from the bottom, so that the lower metal is fourfold and the upper one sixfold, and reversal swaps those. The polar shift is the middle anion's height over the metals' mean. A metal counts as sixfold if its second distance to that anion is under 1.38 times its first, unless both metals' are over 1.3 times and they have slid over 0.3 of the lattice constant from the stacking AbCaB. The barrier is the top of the path over the polar form, with that form's lattice held. Polarisations, energies and gaps weren't checked against measurements. r²SCAN+rVV10's polar displacements are 21% off those measured in bulk crystals."], "members": [{"member": "Al₂S₂Se (S–Al–S–Al–Se from the bottom)", "note": "Its two polarities differ, and r²SCAN+rVV10's barrier back is 158 meV. In LDA its energies are single points with 18×18 k-points, which is finer than in most cases.", "r²SCAN+rVV10": 379.06, "r²SCAN": 422.68, "PBEsol": 208.21, "LDA": 198.52, "HSE06": 383.14}, {"member": "Ga₂S₂Se (S–Ga–S–Ga–Se from the bottom)", "note": "Its two polarities differ, and r²SCAN+rVV10's barrier back is 53 meV.", "r²SCAN+rVV10": 532.78, "r²SCAN": 587.08, "PBEsol": 430.36, "LDA": 412.65, "HSE06": 588.69}, {"member": "In₂S₂Se (S–In–S–In–Se from the bottom)", "note": "In r²SCAN+rVV10, r²SCAN, PBEsol and LDA another form lies lower. In LDA its path has a deeper well, and so a climb that is greater than the barrier. Its two polarities differ, and r²SCAN+rVV10's barrier back is 38 meV. In PBEsol and LDA its energies are single points with 18×18 k-points, which is finer than in most cases.", "r²SCAN+rVV10": 89.08, "r²SCAN": 152.73, "PBEsol": 86.1, "LDA": 55.25, "HSE06": 207.86}], "agreement": {"margin": 0.5, "all methods": {"on_each_member's_sign": {"agree": 3, "disagree": 0}, "on_each_pair's_order": {"agree": 3, "disagree": 0}}, "r²SCAN against r²SCAN+rVV10": {"on_each_member's_sign": {"agree": 3, "disagree": 0}, "on_each_pair's_order": {"agree": 3, "disagree": 0}, "mean_difference": 53.9, "mean_absolute_difference_as_percent_of_the_mean_size": 16.1, "mean_absolute_difference_in_changes_between_members_as_percent_of_their_mean_size": 4.5}, "PBEsol against r²SCAN+rVV10": {"on_each_member's_sign": {"agree": 3, "disagree": 0}, "on_each_pair's_order": {"agree": 3, "disagree": 0}, "mean_difference": -92.1, "mean_absolute_difference_as_percent_of_the_mean_size": 27.6, "mean_absolute_difference_in_changes_between_members_as_percent_of_their_mean_size": 37.8}, "LDA against r²SCAN+rVV10": {"on_each_member's_sign": {"agree": 3, "disagree": 0}, "on_each_pair's_order": {"agree": 3, "disagree": 0}, "mean_difference": -112.0, "mean_absolute_difference_as_percent_of_the_mean_size": 33.4, "mean_absolute_difference_in_changes_between_members_as_percent_of_their_mean_size": 33.1}, "HSE06 against r²SCAN+rVV10": {"on_each_member's_sign": {"agree": 3, "disagree": 0}, "on_each_pair's_order": {"agree": 3, "disagree": 0}, "mean_difference": 59.6, "mean_absolute_difference_as_percent_of_the_mean_size": 17.9, "mean_absolute_difference_in_changes_between_members_as_percent_of_their_mean_size": 25.9}}}, {"quantity": "the polar shift, in Å", "methods_and_checks": ["Plane-wave PAW DFT in VASP, for free-standing layers with static nuclei, each in its method's own structure. Any values in HSE06 or the RPA are instead single points on the r²SCAN+rVV10 structures. Each layer's type of structure is assumed, and it may never have been made in that form. The cell is hexagonal, with 5 atoms. In the polar form the planes are stacked as AbBcA from the bottom, so that the lower metal is fourfold and the upper one sixfold, and reversal swaps those. The polar shift is the middle anion's height over the metals' mean. A metal counts as sixfold if its second distance to that anion is under 1.38 times its first, unless both metals' are over 1.3 times and they have slid over 0.3 of the lattice constant from the stacking AbCaB. The barrier is the top of the path over the polar form, with that form's lattice held. Polarisations, energies and gaps weren't checked against measurements. r²SCAN+rVV10's polar displacements are 21% off those measured in bulk crystals."], "members": [{"member": "Al₂S₂Se (S–Al–S–Al–Se from the bottom)", "note": "Its two polarities differ, and r²SCAN+rVV10's barrier back is 158 meV. In LDA its energies are single points with 18×18 k-points, which is finer than in most cases.", "r²SCAN+rVV10": 0.336, "r²SCAN": 0.335, "PBEsol": 0.353, "LDA": 0.353}, {"member": "Ga₂S₂Se (S–Ga–S–Ga–Se from the bottom)", "note": "Its two polarities differ, and r²SCAN+rVV10's barrier back is 53 meV.", "r²SCAN+rVV10": 0.337, "r²SCAN": 0.337, "PBEsol": 0.351, "LDA": 0.351}, {"member": "In₂S₂Se (S–In–S–In–Se from the bottom)", "note": "In r²SCAN+rVV10, r²SCAN, PBEsol and LDA another form lies lower. In LDA its path has a deeper well, and so a climb that is greater than the barrier. Its two polarities differ, and r²SCAN+rVV10's barrier back is 38 meV. In PBEsol and LDA its energies are single points with 18×18 k-points, which is finer than in most cases.", "r²SCAN+rVV10": 0.391, "r²SCAN": 0.391, "PBEsol": 0.406, "LDA": 0.406}], "agreement": {"margin": 0.01, "all methods": {"on_each_member's_sign": {"agree": 3, "disagree": 0}, "on_each_pair's_order": {"agree": 2, "disagree": 0, "too_close_to_tell": 1}}, "r²SCAN against r²SCAN+rVV10": {"on_each_member's_sign": {"agree": 3, "disagree": 0}, "on_each_pair's_order": {"agree": 2, "disagree": 0, "too_close_to_tell": 1}, "mean_difference": -0.000333, "mean_absolute_difference_as_percent_of_the_mean_size": 0.1, "mean_absolute_difference_in_changes_between_members_as_percent_of_their_mean_size": 1.8}, "PBEsol against r²SCAN+rVV10": {"on_each_member's_sign": {"agree": 3, "disagree": 0}, "on_each_pair's_order": {"agree": 2, "disagree": 0, "too_close_to_tell": 1}, "mean_difference": 0.0153, "mean_absolute_difference_as_percent_of_the_mean_size": 4.3, "mean_absolute_difference_in_changes_between_members_as_percent_of_their_mean_size": 5.5}, "LDA against r²SCAN+rVV10": {"on_each_member's_sign": {"agree": 3, "disagree": 0}, "on_each_pair's_order": {"agree": 2, "disagree": 0, "too_close_to_tell": 1}, "mean_difference": 0.0153, "mean_absolute_difference_as_percent_of_the_mean_size": 4.3, "mean_absolute_difference_in_changes_between_members_as_percent_of_their_mean_size": 5.5}}}, {"quantity": "the gap, in eV", "methods_and_checks": ["Plane-wave PAW DFT in VASP, for free-standing layers with static nuclei, each in its method's own structure. Any values in HSE06 or the RPA are instead single points on the r²SCAN+rVV10 structures. Each layer's type of structure is assumed, and it may never have been made in that form. The cell is hexagonal, with 5 atoms. In the polar form the planes are stacked as AbBcA from the bottom, so that the lower metal is fourfold and the upper one sixfold, and reversal swaps those. The polar shift is the middle anion's height over the metals' mean. A metal counts as sixfold if its second distance to that anion is under 1.38 times its first, unless both metals' are over 1.3 times and they have slid over 0.3 of the lattice constant from the stacking AbCaB. The barrier is the top of the path over the polar form, with that form's lattice held. Polarisations, energies and gaps weren't checked against measurements. r²SCAN+rVV10's polar displacements are 21% off those measured in bulk crystals."], "members": [{"member": "Al₂S₂Se (S–Al–S–Al–Se from the bottom)", "note": "Its two polarities differ, and r²SCAN+rVV10's barrier back is 158 meV. In LDA its energies are single points with 18×18 k-points, which is finer than in most cases.", "r²SCAN+rVV10": 1.495, "r²SCAN": 1.557, "PBEsol": 1.02, "PBEsol with spin–orbit coupling": 0.891, "LDA": 0.942, "HSE06": 1.91}, {"member": "Ga₂S₂Se (S–Ga–S–Ga–Se from the bottom)", "note": "Its two polarities differ, and r²SCAN+rVV10's barrier back is 53 meV.", "r²SCAN+rVV10": 1.432, "r²SCAN": 1.437, "PBEsol": 0.952, "PBEsol with spin–orbit coupling": 0.816, "LDA": 0.93, "HSE06": 1.849}, {"member": "In₂S₂Se (S–In–S–In–Se from the bottom)", "note": "In r²SCAN+rVV10, r²SCAN, PBEsol and LDA another form lies lower. In LDA its path has a deeper well, and so a climb that is greater than the barrier. Its two polarities differ, and r²SCAN+rVV10's barrier back is 38 meV. In PBEsol and LDA its energies are single points with 18×18 k-points, which is finer than in most cases.", "r²SCAN+rVV10": 0.896, "r²SCAN": 0.92, "PBEsol": 0.513, "PBEsol with spin–orbit coupling": 0.387, "LDA": 0.452, "HSE06": 1.279}], "agreement": {"margin": 0.02, "all methods": {"on_each_member's_sign": {"agree": 3, "disagree": 0}, "on_each_pair's_order": {"agree": 2, "disagree": 0, "too_close_to_tell": 1}}, "r²SCAN against r²SCAN+rVV10": {"on_each_member's_sign": {"agree": 3, "disagree": 0}, "on_each_pair's_order": {"agree": 3, "disagree": 0}, "mean_difference": 0.0303, "mean_absolute_difference_as_percent_of_the_mean_size": 2.4, "mean_absolute_difference_in_changes_between_members_as_percent_of_their_mean_size": 9.5}, "PBEsol against r²SCAN+rVV10": {"on_each_member's_sign": {"agree": 3, "disagree": 0}, "on_each_pair's_order": {"agree": 3, "disagree": 0}, "mean_difference": -0.446, "mean_absolute_difference_as_percent_of_the_mean_size": 35.0, "mean_absolute_difference_in_changes_between_members_as_percent_of_their_mean_size": 16.2}, "PBEsol with spin–orbit coupling against r²SCAN+rVV10": {"on_each_member's_sign": {"agree": 3, "disagree": 0}, "on_each_pair's_order": {"agree": 3, "disagree": 0}, "mean_difference": -0.576, "mean_absolute_difference_as_percent_of_the_mean_size": 45.2, "mean_absolute_difference_in_changes_between_members_as_percent_of_their_mean_size": 17.9}, "LDA against r²SCAN+rVV10": {"on_each_member's_sign": {"agree": 3, "disagree": 0}, "on_each_pair's_order": {"agree": 2, "disagree": 0, "too_close_to_tell": 1}, "mean_difference": -0.5, "mean_absolute_difference_as_percent_of_the_mean_size": 39.2, "mean_absolute_difference_in_changes_between_members_as_percent_of_their_mean_size": 18.2}, "HSE06 against r²SCAN+rVV10": {"on_each_member's_sign": {"agree": 3, "disagree": 0}, "on_each_pair's_order": {"agree": 3, "disagree": 0}, "mean_difference": 0.405, "mean_absolute_difference_as_percent_of_the_mean_size": 31.8, "mean_absolute_difference_in_changes_between_members_as_percent_of_their_mean_size": 5.7}}}]}